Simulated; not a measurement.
{"formula": "EuZr4(PO4)6", "space_group": "R-3", "property": "Mössbauer parameters", "of": {"nucleus": "151Eu"}, "method": {"name": "r²SCAN", "program": "dft", "known_error": "In our tests its isomer shifts missed 26 measured ones by 1.3 mm/s on average, of a range of 14."}, "notes": ["The parameters are for atoms at rest. Velocities are for the γ ray of 21.54 keV. The coupling is eQVzz, for the ground level's tabulated quadrupole moment Q of +903 mb (Stone, IAEA, INDC(NDS)-0833, 2021).", "The isomer shift is against EuF₃, from the density at the nucleus by a straight line that is fitted to the measured shifts of 26 sites. It spreads the shifts of Eu(II) about half as widely again as they are measured. For Eu(III) it has held only in oxides and a fluoride. Beside Cl and Br, r²SCAN left that ion partly divalent, and its shift 4 mm/s too low. We haven't compared this nucleus's calculated couplings with measured ones.", "Spin–orbit coupling is left out, which can move the gradients at and beside Eu. In our tests it moved some heavy elements' by next to nothing, and Bi's in Bi₂Se₃ by over half.", "The gradients are those of the magnetic state, whose order, uneven filling of the orbitals or slight distortion can give a site a gradient or an asymmetry that the structure's symmetry forbids.", "The remaining notes are on the crystal's structure and ground state.", "r²SCAN can make the volume of a compound of divalent Eu 5% too small.", "r²SCAN puts europium's filled 4f states too high, so the real gap may be much wider than r²SCAN's.", "r²SCAN can choose the wrong magnetic order, or give one to a crystal that really has none."], "caution": "The crystal's structure or ground state is in some doubt; see the notes after the results.", "structure": {"cell": {"a": 8.743, "c": 23.416}, "sites": [["Eu", "3a", 0, 0, 0], ["Zr", "6c", 0, 0, 0.1493], ["Zr", "6c", 0, 0, 0.3561], ["P", "18f", 0.0082, 0.2904, 0.7476], ["O", "18f", 0.0029, 0.8083, 0.1971], ["O", "18f", -0.0027, 0.8175, 0.9122], ["O", "18f", 0.0573, 0.2203, 0.4031], ["O", "18f", 0.065, 0.2186, 0.6973]], "relaxed_in": "r²SCAN", "starting_structure": "a guess, made by putting other elements into another crystal's structure, and relaxing or resizing it with learned potentials"}, "values": {"sites": {"Eu": {"isomer_shift_mm_per_s": -15.5, "quadrupole_coupling_mm_per_s": -31.77, "Vzz_1e21_V_per_m2": -25.3, "asymmetry": 0, "Vzz_axis": "along c"}}}, "ground_state": {"method": "r²SCAN", "program": "dft", "energy_above_hull_meV_per_atom": 0, "magnetic_order": "ferromagnetic", "kind_of_order_is_decided_in_this_method": false}, "notes_on_the_results": {"notes": ["No hyperfine field is given, since in our tests at Eu and Gd its contact part was 3 to 8 times the whole measured field.", "The remaining notes are on the crystal's structure and ground state.", "The magnetic order is undecided, since the lowest states are too close to rank with confidence. The spins lie 8.7 Å or more apart and hardly couple, so they would be paramagnetic at all but the lowest temperatures."]}, "run_times": {"this_property": ["r²SCAN single point with electric field gradients, 2 runs (35 atoms, 128 k-points, spin-polarised): 2.5 to 14 min each on 16 vCPUs."]}}